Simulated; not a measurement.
{"formula": "Eu5Ru2O12", "space_group": "C2/m", "property": "dielectric response", "method": {"name": "PBEsol+U (U = 8.8 eV on Eu and 3.5 eV on Ru) perturbation theory, at 0 K, in its magnetic order and averaged over that order's domains", "program": "dft", "known_error": "In our tests of PBEsol on magnetic insulators, nearly all with a U, the electronic permittivity was typically 17% above the measured one (17 crystals, whose mean errors ran from 5 to 40%), and the static one typically 15% off, mostly too high, and at worst by about 43% (19, many measured at room temperature), but no tested crystal had a moment on a 4d or 5d metal."}, "notes": ["The indices and the reflectance, at normal incidence, hold well below the gap and above the vibrations, and the polarisability is by Clausius and Mossotti's relation. A single permittivity is a mean over directions, and the single index and the reflectance follow from the mean electronic permittivity. The principal indices are listed lowest first, and the birefringence is their spread.", "Tensors have x along a and y in the plane of a and b, and a Born tensor is that of the atom at its site's listed position, with a row for each direction of the field. An element's sites are numbered in the structure's order.", "The listed frequencies are harmonic, at Γ and transverse, with each degenerate set given once. Stability away from Γ wasn't calculated.", "The remaining notes are on the crystal's structure and ground state.", "r²SCAN puts Eu's filled 4f levels too high, which narrows the gap of a compound of divalent Eu or closes it, and its volume can be 5% too small. It also binds trivalent Eu too weakly, by about 0.6 eV for each Eu atom beyond its usual error, in our test against measurement.", "Beside the open 4f shell of trivalent Ce, Eu or Yb, the gap in r²SCAN usually opens at the 4f levels, and was 4 to 8 times too narrow in our tests on five oxides.", "r²SCAN can choose the wrong magnetic order, or give one to a crystal that really has none."], "caution": "Some of these results are doubtful; see the notes after them.", "structure": {"cell": {"a": 12.561, "b": 5.849, "c": 7.495, "beta": 107.53}, "sites": [["Eu", "2a", 0, 0, 0], ["Eu", "4i", 0.3061, 0, 0.1427], ["Eu", "4i", 0.3112, 0, 0.6693], ["Ru", "4h", 0, 0.2357, 0.5], ["O", "4i", 0.0006, 0, 0.6878], ["O", "4i", 0.4993, 0, 0.3248], ["O", "8j", 0.1542, 0.2503, 0.0761], ["O", "8j", 0.1605, 0.2573, 0.5797]], "relaxed_in": "r²SCAN", "starting_structure": "a calculated one from the Open Quantum Materials Database"}, "values": {"static_permittivity": null, "electronic_permittivity": 7.38, "ionic_permittivity": null, "refractive_index": 2.72, "principal_refractive_indices": [2.193, 2.424, 3.386], "birefringence": 1.194, "reflectance_below_the_gap": 0.213, "electronic_polarisability_Å3_per_formula_unit": 42.0, "static_permittivity_tensor": null, "electronic_permittivity_tensor": [[5.78, 0, 0.3], [0, 11.5, 0], [0.3, 0, 4.9]], "born_charges_e": [{"site": "Eu1", "mean": 4.57, "tensor": [[5.12, 0, 0.02], [0, 3.59, 0], [0.05, 0, 5.01]]}, {"site": "Eu2", "mean": 3.91, "tensor": [[3.22, 0, 0.69], [0, 4.38, 0], [0.18, 0, 4.13]]}, {"site": "Eu3", "mean": 4.14, "tensor": [[4.83, 0, -0.55], [0, 3.83, 0], [-0.2, 0, 3.74]]}, {"site": "Ru", "mean": 3.33, "tensor": [[5.04, 0, 0.82], [0, 2.55, 0], [0.94, 0, 2.4]]}, {"site": "O1", "mean": 0.03, "tensor": [[-1.01, 0, 0.59], [0, 3.72, 0], [0.57, 0, -2.63]]}, {"site": "O2", "mean": -3.47, "tensor": [[-2.09, 0, -0.01], [0, -6.75, 0], [-0.09, 0, -1.58]]}, {"site": "O3", "mean": -2.64, "tensor": [[-2.54, -0.17, -0.18], [-0.33, -2.89, -0.21], [0.02, -0.1, -2.5]]}, {"site": "O4", "mean": -2.46, "tensor": [[-3.73, 0.19, -0.6], [-0.57, -1.88, -0.13], [-0.73, 0.06, -1.78]]}], "infrared_active_frequencies_cm-1": [47, 97, 101, 119, 120, 136, 140, 173, 184, 203, 278, 286, 291, 313, 317, 325, 326, 337, 388, 410, 459, 468, 471, 541, 590, 605, 648], "permittivity_that_each_adds": null, "other_optical_frequencies_cm-1": [111, 113, 132, 147, 168, 185, 191, 224, 228, 299, 302, 325, 332, 339, 363, 369, 377, 432, 439, 451, 481, 494, 497, 512, 580, 658, 704], "highest_polar_longitudinal_frequency_cm-1": 702}, "ground_state": {"method": "r²SCAN", "program": "dft", "energy_above_hull_meV_per_atom": 0, "magnetic_order": "antiferromagnetic"}, "notes_on_the_results": {"notes": ["For one entry of the Born tensor of the site O1, PBEsol+U, on its own structure, gives 3.72 e and HSE06 gives 1.29 e. So large a difference is rare in our runs, and either calculation's Born charges may be far off, as may any figure that rests on them.", "In r²SCAN the gap is under 0.3 eV, so the crystal was relaxed again in PBEsol+U, with a U of 8.8 eV on Eu and 3.5 eV on Ru. These results are for that crystal, and the structure that is given is the one from which it began. The new cell is 1.6% smaller, and its gap on the k-mesh is 1.26 eV.", "The least direct gap is only 1.25 eV in PBEsol+U, whose gaps are usually too narrow, so the electronic permittivity and the figures that grow with it may be too large. In our tests r²SCAN's ε∞ was 7% above measurement in GaAs, but 29% in Cu₂O, whose band edge has d states.", "The static permittivity is too unsure to count as a result. It rests on a polar vibration so soft, at 47 cm⁻¹, that a small error in the forces would change it by more than a fifth. As calculated, the static permittivity would be 267 along b, and from 13.1 to 17.2 in the plane of a and c, with a mean of 99.1. The polar vibrations' mean frequency, weighted by what each adds and taken over inverse squares, is only roughly 50 cm⁻¹.", "The lowest optical vibration's kinetic energy is 64% O and 29% Ru, and the highest one's 99% O.", "With so narrow a gap the electronic permittivity can be far off.", "The structure's symmetry forbids piezoelectricity.", "The remaining notes are on the crystal's structure and ground state.", "Its Eu has a moment of about 6 μB, which marks it as trivalent, or nearly so. The real trivalent ion has no moment in its ground state, since its orbital moment, which is left out here, cancels its spin. r²SCAN also puts its one empty majority-spin 4f level at or just above the Fermi level, which closes any real gap or makes it far too narrow.", "In its magnetic order, a distortion strains the crystal by up to 0.7% and shifts atoms by up to 0.03 Å, which is averaged out in the structure that is given.", "The ground state leaves out spin–orbit coupling, which is strong on Ru, and can change or remove the moments, and with them the order and any gap."]}, "run_times": {"this_property": ["PBEsol+U single point, 2 runs (38 atoms, spin-polarised): 38 s (18 k-points) and 79 s (80 k-points) on 16 vCPUs (Intel Xeon).", "PBEsol+U search for the lowest filling of the orbitals, with its SCF unconverged (38 atoms, 8 k-points, spin-polarised, light settings): 17 min on 4 vCPUs (Intel Xeon).", "PBEsol+U relaxation (38 atoms, 18 k-points, spin-polarised, 6 steps): 35 s on 16 vCPUs (Intel Xeon).", "PBEsol+U single point with band energies, 2 runs (38 atoms, 80 k-points, spin-polarised): 71 s (bands at 46 k-points) and 2.1 min (bands at 105 k-points) on 16 vCPUs (Intel Xeon).", "PBEsol+U DFPT Γ-point phonons, permittivity and Born charges with their ground state (38 atoms, 60 k-points, 96-point k-mesh for the field's response in a reduced basis, spin-polarised): 15 h on 32 vCPUs (Intel Xeon).", "Together these used 477 vCPU-hours."]}}